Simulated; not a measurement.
{"formula": "CeCdAsO", "space_group": "P4/nmm", "property": "magnetic ground state among collinear orders", "method": {"name": "r²SCAN", "program": "dft", "known_error": "On compounds of Ce, Yb and the actinides in our tests, it told rightly whether a magnet has a net moment or is an antiferromagnet in 29 of 41, and gave moments to 30 of 43 that have no magnetic order."}, "notes": ["The moments are spins alone, and a site's is that within a sphere whose radius is about 0.4 of its atom's shortest bond.", "r²SCAN leaves the 4f electron of trivalent Ce at the Fermi level, which can make an insulator a metal. A partly filled 4f shell has several states in r²SCAN, and a calculation can end in one that is up to 0.1 eV per atom above the lowest.", "Beside the open 4f shell of trivalent Ce, Eu or Yb, the gap in r²SCAN usually opens at the 4f levels, and was 4 to 8 times too narrow in our tests on five oxides.", "The moment on Ce is the spin alone, without the orbital moment, which opposes the spin and is usually larger."], "caution": "Some of these results are doubtful; see the notes after them.", "structure": {"origin_choice": 2, "cell": {"a": 4.194, "c": 9.238}, "sites": [["Ce", "2c", 0.25, 0.25, 0.3769], ["Cd", "2a", 0.75, 0.25, 0], ["As", "2c", 0.25, 0.25, 0.8061], ["O", "2b", 0.75, 0.25, 0.5]], "relaxed_in": "r²SCAN", "starting_structure": "a measured one from the Crystallography Open Database"}, "values": {"magnetic_order": "antiferromagnetic", "kind_of_order_is_decided_in_this_method": false, "net_moment_μB_per_formula_unit": 0.0, "site_moments_μB": {"Ce": [0.93, -0.93]}, "list_of_orders": [{"order": "the ground state's order (spins opposed in half of the Ce–Ce pairs at 3.74 Å, half at 4.18 Å and half at 7.56 Å)", "energy_meV_per_magnetic_atom": -75}, {"order": "spins opposed in 1/4 of the Ce–Ce pairs at 3.74 Å, half at 4.18 Å and 1/4 at 7.56 Å", "energy_meV_per_magnetic_atom": -73}, {"order": "parallel spins", "energy_meV_per_magnetic_atom": 0}, {"order": "spins opposed in none of the Ce–Ce pairs at 3.74 Å, none at 4.18 Å and all at 7.56 Å", "energy_meV_per_magnetic_atom": 1.3}, {"order": "spins opposed in all of the Ce–Ce pairs at 3.74 Å, none at 4.18 Å and none at 7.56 Å", "energy_meV_per_magnetic_atom": 3.1}]}, "ground_state": {"method": "r²SCAN", "program": "dft", "energy_above_hull_meV_per_atom": 0}, "notes_on_the_results": {"notes": ["By their coarse meshes of k-points, the list's energies can be several meV off.", "The magnetic order is undecided, since the states that were compared may fill their orbitals differently. The values are for the one that ends lowest. Spins are opposed in half of the Ce–Ce pairs at 3.74 Å and in half at 4.19 Å. The spins form alternating (102) layers, 3.1 Å apart.", "This is the lowest state found from eight collinear starts. The list's distances and energies, per Ce, are from rougher runs with fewer k-points, on the structure relaxed from parallel spins. With the two compared states relaxed and with the full k-points, this state lies 79 meV per Ce below parallel spins. The list leaves out further states, from +3.2 up.", "In our runs on such 4f spins, the parallel order and the best opposed one mostly lie within a few meV, so a difference this large probably comes from another filling of the 4f orbitals. So the order is in doubt.", "In its magnetic order, a distortion strains the crystal by up to 0.2% and shifts atoms by up to 0.03 Å, which is averaged out in the structure that is given. Before that averaging, Ce has 4 O (1 at 2.36, 2 at 2.39 and 1 at 2.40 Å)."]}}